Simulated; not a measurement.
{"formula": "Tb", "space_group": "P6_3/mmc", "property": "the elastic constants, and the bulk, shear and Young's moduli", "method": {"name": "small strains, starting from the crystal as relaxed in BLYP", "program": "our DFT code", "run_in": "BLYP", "as_run": ["Our DFT code strained the relaxed crystal, in BLYP."], "in_general": "The cell is strained slightly along each independent direction, its atoms are relaxed, and the elastic constants are read from the stresses, in the ground state's own method and magnetic order. The moduli are Hill's means for a dense polycrystal at 0 K. They say how a perfect crystal gives at first, and nothing of when it yields or breaks. Our DFT code, VASP or ABINIT gives the forces and stresses, and our own scripts fit the constants to them. Outside our DFT code they also relax the atoms, and they correct VASP's stress for its cutoff.", "caveats": ["Our PAW files hold the 4f electrons of Tb in the core, as those of a trivalent ion, so its 4f moments and levels are left out unless a method treats that shell by name."]}, "notes": ["Our DFT code strained the relaxed crystal, in BLYP."], "structure": {"cell": {"a": 3.67, "c": 5.739}, "sites": [["Tb", "2c", "1/3", "2/3", 0.25]], "relaxed_in": "BLYP", "starting_structure": "a measured one from the Crystallography Open Database"}, "values": {"bulk_modulus_in_GPa": 38, "shear_modulus_in_GPa": 21, "Young's_modulus_in_GPa": 53}, "notes_on_the_results": {"notes": ["Elastic constants in GPa (atoms relaxed under strains of about 2%, x along a and y in the plane of a and b): C₁₁ = 64.3, C₁₂ = 20.3, C₁₃ = 24.7, C₃₃ = 73.9, C₄₄ = 19.3.", "A polycrystal, by Hill's mean: bulk modulus 37.8 GPa, shear modulus 20.9 GPa, Young's modulus 53.0 GPa, Poisson's ratio 0.27."]}, "run_times": {"this_calculation": ["Our DFT code, BLYP relaxation in a fixed cell for the elastic constants, 2 runs (2 atoms, 6,776 k-points, 1 step): 8 s each on 4 vCPUs (Intel Xeon).", "Our DFT code, BLYP relaxation in a fixed cell for the elastic constants, 2 runs (2 atoms, 6,776 k-points): 8 s (2 steps) and 11 s (3 steps) on 16 vCPUs (AMD EPYC).", "Together these used 6.1 vCPU-minutes."]}}